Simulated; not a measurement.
{"what": "the Si 2p XPS line, atom by atom", "series": ["the Si 2p line in this stack, by the atom's bonds and depth, with typical atoms of the commonest and the most unlike bondings", "the core lines of SiO₂ on relaxed Si₀.₅Ge₀.₅(001) and of stacks of the same bonding, by the channel's share of Ge", "the Si 2p line of a film, from that of the Si₀.₂₅Ge₀.₇₅ beside it, by the film", "the Si 2p line of Si in each bonding at an interface, from that of the Si₀.₂₅Ge₀.₇₅ there, by the stack"], "stack": "SiO₂ on relaxed Si₀.₂₅Ge₀.₇₅(001)", "model": "The clean cell has 212 atoms and is 11.2 × 11.2 Å in the plane. It repeats 18 Å of Si₀.₂₅Ge₀.₇₅ and 12 Å of amorphous SiO₂, with no vacuum. In the plane the Si₀.₂₅Ge₀.₇₅ has r²SCAN's lattice constant (a = 5.611 Å). The alloy is ordered, but its atoms that bond to the film's anions are all Si, and those that bear H are Ge. Its band edges are those of a 16-atom cell of another order, which in r²SCAN lay within 0.06 eV (about 10% of the gap) of the mean of six random 64-atom ones. The film is one small, fully bonded network of about 2.2 g/cm³, which stands in for the glass. The channel's atoms with one, two and three bonds to O number 5, 2 and 1 at interface 1, and 4, 3 and 2 at interface 2. The cell has the bonds of a model of SiO₂ on relaxed Si₀.₅Ge₀.₅(001). That is one of 48 networks that were annealed by switching bonds under a model of springs, with four H atoms on chosen sorts of site. The learned potential PET-MAD relaxed the lowest, and r²SCAN chose among eight for a low energy, a clean gap, a small field in the channel and a usual density. The cell was aged until 47 anneals and pushes with PET-MAD proposed nothing that r²SCAN put 0.01 eV lower. r²SCAN then relaxed its atoms and its period. A real interface has many local structures, and this is only one. The alloy's order has two planes of pure Ge and two of half Ge in turn, which a trend with depth will follow.", "method": "XPS binding energies by ΔSCF in VASP 6.6.1, with plane waves to 420 eV and PAW potentials, in the screened hybrid HSE06, the meta-GGA r²SCAN and the GGA PBEsol, each self-consistent. A binding energy is the total energy with one core electron taken from one atom, less the ground state's, with the atoms held. The valence electrons relax about the hole. The hole is spherical and has no spin, and the other core electrons are frozen, so there are no multiplets, spin–orbit splittings, satellites or widths. The structures were relaxed beforehand in our DFT code's HSE06. The runs have the one k-point (¼, ¼, ¼). The electron leaves the cell, and the hole's periodic images are removed by this study's own solution of Komsa and Pasquarello's model, with the layers' calculated optical permittivities. That leaves a lone hole at its nearest interface, with the thick layer on each side going on for ever, and with any layer of under 8.5 Å between them as it is. No layer has free carriers. The PAW files are Ge_d_GW, H, O and Si_GW. VASP's warning from BRMIX comes once, as a charged cell's run starts from neutral atoms' densities, and is harmless there. Where mixing didn't settle, a run went on by direct minimisation, and any error from FEXCP is that first try's.", "known_errors": "Against measurements, this study's HSE06 values (r²SCAN's at metals) were off on average by 0.32 eV (28.4%) in 55 shifts of atoms at interfaces or defects (with the right sign in 50 of the 51 of 0.3 eV or more), 0.33 eV (12.1%) in 16 shifts between layers (with the right sign in 16 of the 16 of 0.3 eV or more) and 0.42 eV (42% of a typical shift of 1 eV) in 38 lines counted from another element's or from a metal's Fermi level. Our marks are 25% with nine right signs in ten for each of the first two groups, and 0.5 eV for the third. By those, the first misses. Without GeO₂'s values, whose miss led us to change Ge's PAW file, the first group was 0.29 eV (26.6%) off, and the first misses. 49 more measured values have no calculated one. A measured peak's assignment to a bonding is itself often inferred, and some were measured on another shell, as Ga's and Ge's 3d. Of the shifts in the first two groups, Si's 36 were 0.20 eV (10.8%) off. As a test of the frozen core, HSE06's shifts between gas molecules were set against all-electron ΔSCF in PySCF: Si 2p was, on average over 5 shifts, 0.26 eV (12%) too large. In r²SCAN, a cell of twice the area moved six shifts in three clean stacks by up to 0.04 eV (4% of a shift of 1 eV), and a 4 × 4 mesh of k-points by up to 0.01. A shift between two layers includes this model's interface dipole. Its error can only be judged from the band offsets, which have the functional's own error too. In our DFT code's HSE06 its barrier for electrons from Si₀.₂₅Ge₀.₇₅ into amorphous SiO₂, as a mean over its interfaces, is 0.81 eV (26%) under one laboratory's measurement.", "conventions": "A shift is positive where the binding energy is higher, and counts from a layer's mean line in the clean stack: Si 2p from that of the Si₀.₂₅Ge₀.₇₅. A mean line is that of the layer's regular inner atoms, with their mean initial state and the mean screening of up to three of them. A shift's initial-state part is that of the core's Kohn–Sham level in the ground state, and its final-state part is the rest, which comes from how the hole is screened. Each binding energy is calculated as a difference from the same line in a gas, and put on an absolute scale by the measured Si 2p at 107.3 eV in SiH₄ (as given in Ozaki, arXiv:1607.05544, 2016). A shift uses no measured value. The valence edge of Si₀.₂₅Ge₀.₇₅ is its bulk's, at the layer's middle in the clean stack, in each functional's own bands, and a crystal's includes spin–orbit coupling. Its distance from this cell's last filled level is our DFT code's, with r²SCAN's for PBEsol. A measurement from the Fermi level is higher by that level's height over the edge. An IAO charge is an atom's charge in our DFT code's intrinsic atomic orbitals, in HSE06, without the hole. Atoms keep their numbers in the clean stack. A depth counts from the plane that divides two layers, which an interface's own atoms can lie on either side of. Both interfaces are relaxed Si₀.₂₅Ge₀.₇₅(001) under SiO₂.", "mean_lines": [{"line": "Si 2p", "layer": "Si₀.₂₅Ge₀.₇₅", "inner_atoms": 16, "of_which_a_hole_counts_in_the_mean": 1, "shift_eV": "the zero", "Si 2p binding energy from the valence edge of Si₀.₂₅Ge₀.₇₅, eV": {"HSE06": 99.74, "r²SCAN": 99.84, "PBEsol": 100.13}, "standard_deviation_of_their_initial_state_shifts_in_PBEsol_eV": 0.06, "slope_of_the_layer's_initial_state_shifts_along_z_in_PBEsol_eV_per_nm": 0.03, "part of the line that is screening by the other layers, in the continuum model, eV": 0.02}, {"line": "Si 2p", "layer": "amorphous SiO₂", "inner_atoms": 17, "of_which_a_hole_counts_in_the_mean": 3, "shift_eV": {"HSE06": 4.16, "r²SCAN": 4.26, "PBEsol": 3.87}, "Si 2p binding energy from the valence edge of Si₀.₂₅Ge₀.₇₅, eV": {"HSE06": 103.9, "r²SCAN": 104.09, "PBEsol": 104.0}, "standard_deviation_of_their_initial_state_shifts_in_PBEsol_eV": 0.21, "slope_of_the_layer's_initial_state_shifts_along_z_in_PBEsol_eV_per_nm": 0.03, "part of the line that is screening by the other layers, in the continuum model, eV": -0.22}], "atoms_with_a_hole": [{"atom": "Si62", "place": "8.0 Å into the Si₀.₂₅Ge₀.₇₅ from interface 1", "bonds_angstrom": {"Si70": 2.368, "Ge54": 2.398, "Ge69": 2.403, "Ge53": 2.413}, "iao_charge": 0.06, "Si 2p shift, eV": {"HSE06": 0.0, "r²SCAN": 0.0, "PBEsol": 0.0}, "parts_of_PBEsol's_shift_eV": {"initial_state": 0.0, "final_state": 0.0}}, {"atom": "Si94", "place": "2.4 Å into the Si₀.₂₅Ge₀.₇₅ from interface 1", "bonds_angstrom": {"Si101": 2.335, "Ge85": 2.412, "Ge86": 2.415, "Ge102": 2.416}, "iao_charge": 0.01, "Si 2p shift, eV": {"HSE06": -0.01, "r²SCAN": -0.02, "PBEsol": -0.02}, "parts_of_PBEsol's_shift_eV": {"initial_state": -0.08, "final_state": 0.06}}, {"atom": "Si90", "place": "2.3 Å into the Si₀.₂₅Ge₀.₇₅ from interface 1", "bonds_angstrom": {"Si98": 2.391, "Ge82": 2.42, "Si97": 2.428, "Ge81": 2.44}, "iao_charge": -0.08, "Si 2p shift, eV": {"HSE06": -0.1, "r²SCAN": -0.11, "PBEsol": -0.11}, "parts_of_PBEsol's_shift_eV": {"initial_state": -0.14, "final_state": 0.03}}, {"atom": "Si103", "place": "1.0 Å into the Si₀.₂₅Ge₀.₇₅ from interface 1", "bonds_angstrom": {"O143": 1.619, "O201": 1.651, "Si96": 2.373, "Ge95": 2.459}, "iao_charge": 1.08, "Si 2p shift, eV": {"HSE06": 1.9, "r²SCAN": 1.92, "PBEsol": 1.7}, "parts_of_PBEsol's_shift_eV": {"initial_state": 1.04, "final_state": 0.66}}, {"atom": "Si128", "place": "0.2 Å into the amorphous SiO₂ from interface 1", "bonds_angstrom": {"O179": 1.618, "O183": 1.644, "Si101": 2.337, "Si98": 2.372}, "iao_charge": 0.97, "Si 2p shift, eV": {"HSE06": 1.5, "r²SCAN": 1.52, "PBEsol": 1.32}, "parts_of_PBEsol's_shift_eV": {"initial_state": 0.45, "final_state": 0.87}}, {"atom": "Si105", "place": "0.8 Å into the amorphous SiO₂ from interface 1", "bonds_angstrom": {"O143": 1.612, "O150": 1.626, "O209": 1.627, "Ge102": 2.397}, "iao_charge": 1.49, "Si 2p shift, eV": {"HSE06": 2.65, "r²SCAN": 2.71, "PBEsol": 2.41}, "parts_of_PBEsol's_shift_eV": {"initial_state": 1.13, "final_state": 1.28}}, {"atom": "Si135", "place": "6.0 Å into the amorphous SiO₂ from interface 2", "bonds_angstrom": {"O160": 1.605, "O153": 1.607, "O149": 1.612, "O197": 1.619}, "iao_charge": 1.85, "Si 2p shift, eV": {"HSE06": 4.1, "r²SCAN": 4.19, "PBEsol": 3.81}, "parts_of_PBEsol's_shift_eV": {"initial_state": 1.29, "final_state": 2.52}}, {"atom": "Si130", "place": "5.8 Å into the amorphous SiO₂ from interface 2", "bonds_angstrom": {"O204": 1.59, "O166": 1.607, "O176": 1.614, "O174": 1.615}, "iao_charge": 1.85, "Si 2p shift, eV": {"HSE06": 3.98, "r²SCAN": 4.09, "PBEsol": 3.71}, "parts_of_PBEsol's_shift_eV": {"initial_state": 1.17, "final_state": 2.54}}, {"atom": "Si115", "place": "5.6 Å into the amorphous SiO₂ from interface 2", "bonds_angstrom": {"O146": 1.608, "O167": 1.613, "O181": 1.622, "O187": 1.631}, "iao_charge": 1.86, "Si 2p shift, eV": {"HSE06": 4.37, "r²SCAN": 4.47, "PBEsol": 4.08}, "parts_of_PBEsol's_shift_eV": {"initial_state": 1.54, "final_state": 2.54}}, {"atom": "Si126", "place": "1.4 Å into the amorphous SiO₂ from interface 2", "bonds_angstrom": {"O161": 1.61, "O148": 1.614, "O157": 1.634, "O180": 1.64}, "iao_charge": 1.8, "Si 2p shift, eV": {"HSE06": 3.43, "r²SCAN": 3.52, "PBEsol": 3.14}, "parts_of_PBEsol's_shift_eV": {"initial_state": 1.21, "final_state": 1.93}}, {"atom": "Si2", "place": "0.7 Å into the Si₀.₂₅Ge₀.₇₅ from interface 2", "bonds_angstrom": {"O168": 1.655, "Ge13": 2.406, "Ge12": 2.426, "Si7": 2.442}, "iao_charge": 0.57, "Si 2p shift, eV": {"HSE06": 0.9, "r²SCAN": 0.9, "PBEsol": 0.78}, "parts_of_PBEsol's_shift_eV": {"initial_state": 0.5, "final_state": 0.28}}, {"atom": "Si7", "place": "0.7 Å into the Si₀.₂₅Ge₀.₇₅ from interface 2", "bonds_angstrom": {"O180": 1.681, "Si15": 2.359, "Ge16": 2.366, "Si2": 2.442}, "iao_charge": 0.5, "Si 2p shift, eV": {"HSE06": 0.73, "r²SCAN": 0.71, "PBEsol": 0.6}, "parts_of_PBEsol's_shift_eV": {"initial_state": 0.32, "final_state": 0.28}}, {"atom": "Si1", "place": "0.8 Å into the Si₀.₂₅Ge₀.₇₅ from interface 2", "bonds_angstrom": {"O208": 1.631, "O144": 1.635, "Ge9": 2.324, "Si10": 2.336}, "iao_charge": 1.06, "Si 2p shift, eV": {"HSE06": 1.43, "r²SCAN": 1.46, "PBEsol": 1.27}, "parts_of_PBEsol's_shift_eV": {"initial_state": 0.49, "final_state": 0.78}}, {"atom": "Si6", "place": "0.9 Å into the Si₀.₂₅Ge₀.₇₅ from interface 2", "bonds_angstrom": {"O163": 1.624, "O157": 1.652, "Ge16": 2.32, "Ge9": 2.37}, "iao_charge": 1.08, "Si 2p shift, eV": {"HSE06": 1.46, "r²SCAN": 1.51, "PBEsol": 1.32}, "parts_of_PBEsol's_shift_eV": {"initial_state": 0.63, "final_state": 0.69}}], "agreement_of_the_functionals_on_those_shifts": {"margin": 0.1, "all methods": {"on_each_atom's_sign": {"agree": 11, "disagree": 0, "too_close_to_tell": 3}, "on_each_pair's_order": {"agree": 84, "disagree": 0, "too_close_to_tell": 7}}, "r²SCAN against HSE06": {"on_each_atom's_sign": {"agree": 11, "disagree": 0, "too_close_to_tell": 3}, "on_each_pair's_order": {"agree": 84, "disagree": 0, "too_close_to_tell": 7}, "mean_difference": 0.0379, "mean_absolute_difference_as_percent_of_the_mean_size": 2.3, "mean_absolute_difference_in_changes_between_atoms_as_percent_of_their_mean_size": 2.9}, "PBEsol against HSE06": {"on_each_atom's_sign": {"agree": 11, "disagree": 0, "too_close_to_tell": 3}, "on_each_pair's_order": {"agree": 84, "disagree": 0, "too_close_to_tell": 7}, "mean_difference": -0.166, "mean_absolute_difference_as_percent_of_the_mean_size": 8.8, "mean_absolute_difference_in_changes_between_atoms_as_percent_of_their_mean_size": 6.6}}, "PBEsol's initial-state shifts of all the Si atoms, with no hole": [{"layer": "Si₀.₂₅Ge₀.₇₅", "bonded_to": "three Ge and one Si", "atoms": 18, "mean_eV": -0.02, "range_eV": [-0.2, 0.08]}, {"layer": "Si₀.₂₅Ge₀.₇₅", "bonded_to": "two Ge and two O", "atoms": 2, "mean_eV": 0.63, "range_eV": [0.63, 0.64]}, {"layer": "Si₀.₂₅Ge₀.₇₅", "bonded_to": "two Ge, one O and one Si", "atoms": 4, "mean_eV": 0.51, "range_eV": [0.46, 0.63]}, {"layer": "Si₀.₂₅Ge₀.₇₅", "bonded_to": "two Ge and two Si", "atoms": 2, "mean_eV": -0.22, "range_eV": [-0.29, -0.14]}, {"layer": "Si₀.₂₅Ge₀.₇₅", "bonded_to": "three O and one Ge", "atoms": 3, "mean_eV": 1.1, "range_eV": [0.89, 1.28]}, {"layer": "Si₀.₂₅Ge₀.₇₅", "bonded_to": "two O, one Ge and one Si", "atoms": 2, "mean_eV": 0.77, "range_eV": [0.49, 1.04]}, {"layer": "Si₀.₂₅Ge₀.₇₅", "bonded_to": "two Si, one Ge and one O", "atoms": 5, "mean_eV": 0.38, "range_eV": [0.32, 0.52]}, {"layer": "Si₀.₂₅Ge₀.₇₅", "bonded_to": "two O and two Si", "atoms": 1, "mean_eV": 0.45}, {"layer": "amorphous SiO₂", "bonded_to": "four O", "atoms": 29, "mean_eV": 1.28, "range_eV": [1.02, 1.78]}], "median minutes for one hole on 32 CPUs, with each functional starting from the last one's orbitals": {"PBEsol": 5.0, "r²SCAN": 5.7, "HSE06": 37.2}, "run_times": ["single points of the ground state in VASP, in PBEsol, then r²SCAN, then HSE06 (212 atoms): 4,339 s on 32 vCPUs (AMD EPYC).", "single points with a core hole in VASP, in PBEsol, then r²SCAN, then HSE06, 14 runs (212 atoms): 2,264 to 4,291 s each on 32 vCPUs (AMD EPYC, Intel Xeon)."]}